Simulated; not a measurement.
{"formula": "BaLa2Ge2S8", "space_group": "Cc", "property": "band gap under pressure", "method": {"name": "r²SCAN+rVV10, from cells of slightly less and more volume with the shape and atoms relaxed, at 0 K", "program": "dft", "known_error": "In our tests of r²SCAN on nine mostly stiff crystals without moments, the gap's dE/d ln V was on average 1.0 eV from the measured one and its dE/dP 7 meV per GPa, though a soft crystal's error per GPa can be many times that."}, "notes": ["The remaining notes are on the crystal's structure and ground state.", "The gap in r²SCAN+rVV10 is typically 20 to 30% too narrow, by our tests."], "caution": "Some of these results are doubtful; see the notes after them.", "values": {"gap_slope_with_pressure_meV_per_GPa": -32.9, "gap_slope_with_log_volume_eV": 1.35, "least_direct_gap_slope_with_log_volume_eV": 0.7, "hydrostatic_bulk_modulus_GPa": 41.1}, "structure": {"cell": {"a": 15.631, "b": 9.332, "c": 10.44, "beta": 118.52}, "sites": [["Ba", "4a", 0, 0.0735, 0], ["La", "4a", 0.1746, 0.4432, 0.4849], ["La", "4a", 0.3308, 0.0963, 0.9884], ["Ge", "4a", 0.0888, 0.2669, 0.7224], ["Ge", "4a", 0.2599, 0.2366, 0.2578], ["S", "4a", 0.0034, 0.4057, 0.7897], ["S", "4a", 0.0091, 0.2712, 0.4793], ["S", "4a", 0.1091, 0.0548, 0.8222], ["S", "4a", 0.1165, 0.3358, 0.1798], ["S", "4a", 0.2393, 0.3506, 0.796], ["S", "4a", 0.2626, 0.0134, 0.19], ["S", "4a", 0.33, 0.2366, 0.5006], ["S", "4a", 0.3367, 0.3661, 0.1636]], "relaxed_in": "r²SCAN+rVV10", "starting_structure": "a guess, made by putting other elements into another crystal's structure, and relaxing or resizing it with learned potentials"}, "ground_state": {"method": "r²SCAN+rVV10", "program": "dft", "energy_above_hull_meV_per_atom": 0, "band_gap_eV": 2.7, "magnetic_order": "none"}, "notes_on_the_results": {"notes": ["With 2% less and more volume (steps of 0.02 in ln V), and the shape and atoms relaxed, the pressure changes by +0.86 and −0.79 GPa, which is a bulk modulus of 41.1 GPa. Each 1% of volume changes a by 0.47%, b by 0.31% and c by 0.35%, and the angles too.", "The r²SCAN+rVV10 gap changes by −29 meV when squeezed and by +25 meV when stretched, so dE/d ln V is 1.35 eV and dE/dP is −32.9 meV per GPa.", "The least direct gap changes by −15 meV when squeezed and by +13 meV when stretched, so its dE/d ln V is 0.70 eV and its dE/dP is −16.9 meV per GPa.", "A slope of under 1 eV in the volume is within the method's error, so even its sign is unsure."]}, "run_times": {"this_property": ["r²SCAN+rVV10 relaxation in a fixed cell, 9 runs (26 atoms, 60 k-points): from 26 s (3 steps) to 78 s (5 steps) on 16 vCPUs (AMD EPYC), summing to 8.2 min.", "r²SCAN+rVV10 single point with band energies, 3 runs (26 atoms, 16 k-points): from 23 s (bands at 30 k-points) to 28 s (bands at 39 k-points) on 16 vCPUs (AMD EPYC), summing to 77 s.", "Together these used 2.5 vCPU-hours."]}}